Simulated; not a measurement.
{"material": "amorphous Al₀.₆Si₀.₄O₀.₆₈N₀.₆₈ on Si", "family": "amorphous insulators on silicon, germanium and other cubic channels", "design": {"channel": "Si", "host": "Al", "guest": "Si", "share": 0.4, "nitrogen": 0.5}, "what": "one cell of amorphous Al₀.₆Si₀.₄O₀.₆₈N₀.₆₈", "formula": "Al33N37O38Si22", "method": "Quenched from the melt with the learned potential PET-MAD, which also gave the vibrations, and relaxed with its cell in r²SCAN (our DFT code). The gap with vibrations is from one snapshot, so its difference from the gap at rest is noisy. A gap is at Γ. It passes over one filled level for every 20 anions, and up to as many empty ones that are spread over fewer than ten atoms. The optical permittivity is from r²SCAN in VASP.", "check_against_measurements": {"summary": "This method failed its check, against internal photoemission from one group on 12 channels and photoemission from seven groups on silicon. Between channels, a change in the insulator's conduction edge over the channel's valence edge was 0.68 eV off (root mean square), where 0.5 was allowed and predicting no change gives 0.70. A change of insulator was 0.69 eV off for electrons, against 0.64, and 0.87 for holes, against 0.92. Without silica, both were about twice as far off as predicting no change. Against internal photoemission, the conduction edges of insulators other than silica lay 0.5 eV too low on silicon, on average, and 0.5 eV too high on germanium. Barriers for holes were 0.7 eV too high on average, and Al₂O₃'s and HfO₂'s on silicon 0.9 to 2.3 eV too high. Nine of the alloy channels weren't compared, SiGe among them. The channel's gap, which the barrier for electrons subtracts, is unchecked, as are the density, the permittivity and the bonds.", "properties": {}}, "caveats": ["By our own rule, a cell is partly crystallised if its cations' strongest Bragg peak is over half a perfect crystal's. Glassy ones have 0.15 to 0.4 of it, and some lie between.", "The hybrid's gaps of these glasses can miss those of real films by about 2 eV either way. Silica's is 9.9 eV against a measured 8.9 (Afanas'ev and Stesmans, 2000)."], "quench_ps": 13.8, "partly_crystallised": false, "density_g_cm3": 2.641, "optical_permittivity_zz": 3.069, "gap_ev": {"r2scan": 3.444, "hse06": 4.341, "dielectric_dependent_pbe0": 5.746, "dielectric_dependent_pbe0_with_vibrations": 5.48}, "cations": {"Al": {"anions_around": 4.061, "median_bond_angstrom": 1.837}, "Si": {"anions_around": 3.955, "median_bond_angstrom": 1.693}}, "largest_force_left_ev_angstrom": 0.018, "structure_from_learned_potential": {"lattice_angstrom": [[11.887, 0.0, 0.0], [0.0, 11.887, 0.0], [0.0, 0.0, 11.887]], "sites_fractional": [["O", 0.4165, 0.1486, 0.5799], ["Al", 0.5608, 0.1884, 0.2552], ["Al", 0.0408, 0.7483, 0.113], ["Si", 0.0726, 0.2239, 0.0798], ["N", 0.3243, 0.9888, 0.4578], ["N", 0.3864, 0.0876, 0.9191], ["N", 0.907, 0.5477, 0.2483], ["O", 0.334, 0.2582, 0.7456], ["Al", 0.3221, 0.1975, 0.1686], ["N", 0.7987, 0.0417, 0.3875], ["Al", 0.1734, 0.6743, 0.6526], ["O", 0.8406, 0.9619, 0.5895], ["N", 0.6241, 0.3669, 0.9735], ["Si", 0.3609, 0.4923, 0.6211], ["N", 0.3813, 0.4868, 0.7578], ["N", 0.0517, 0.8828, 0.0417], ["O", 0.2623, 0.8924, 0.8874], ["Si", 0.2499, 0.2764, 0.6407], ["Al", 0.957, 0.4815, 0.1209], ["O", 0.6268, 0.7078, 0.7292], ["O", 0.9241, 0.7879, 0.2096], ["O", 0.9967, 0.2529, 0.5004], ["Si", 0.6683, 0.7194, 0.9946], ["O", 0.9998, 0.2425, 0.9564], ["O", 0.9365, 0.8444, 0.4232], ["Al", 0.6659, 0.3728, 0.6275], ["N", 0.7865, 0.2792, 0.5769], ["O", 0.6253, 0.9298, 0.7101], ["Al", 0.8663, 0.244, 0.7125], ["Al", 0.7005, 0.9765, 0.9854], ["Al", 0.9059, 0.7027, 0.3309], ["Si", 0.6024, 0.8257, 0.7934], ["O", 0.4785, 0.5342, 0.5687], ["O", 0.472, 0.8202, 0.8274], ["Si", 0.6923, 0.2531, 0.9189], ["N", 0.4767, 0.2116, 0.123], ["Al", 0.647, 0.7573, 0.3806], ["Al", 0.6928, 0.964, 0.5906], ["N", 0.1807, 0.1186, 0.8493], ["Al", 0.2801, 0.5822, 0.8183], ["O", 0.3906, 0.3278, 0.9387], ["N", 0.4081, 0.8788, 0.2532], ["Al", 0.2459, 0.472, 0.4457], ["Al", 0.2675, 0.8212, 0.2463], ["Si", 0.3187, 0.0556, 0.5836], ["O", 0.6958, 0.5177, 0.6175], ["O", 0.2889, 0.3393, 0.2372], ["Si", 0.8975, 0.9681, 0.4673], ["N", 0.8245, 0.9591, 0.0841], ["Al", 0.5081, 0.0963, 0.0071], ["O", 0.2943, 0.7088, 0.7343], ["O", 0.1223, 0.7805, 0.5759], ["O", 0.769, 0.7314, 0.0892], ["Al", 0.9979, 0.5089, 0.3708], ["N", 0.213, 0.2115, 0.0668], ["Al", 0.7626, 0.5445, 0.4829], ["Si", 0.394, 0.4313, 0.2632], ["Al", 0.273, 0.5958, 0.0952], ["Al", 0.0549, 0.4436, 0.7402], ["Al", 0.7428, 0.1731, 0.4574], ["N", 0.6519, 0.1239, 0.9428], ["Si", 0.1552, 0.4018, 0.2352], ["O", 0.5681, 0.3012, 0.7251], ["O", 0.9357, 0.383, 0.6763], ["N", 0.6821, 0.2469, 0.3359], ["O", 0.1487, 0.3551, 0.6773], ["N", 0.9811, 0.1468, 0.6977], ["O", 0.6915, 0.5918, 0.9424], ["N", 0.5468, 0.0507, 0.327], ["Al", 0.5077, 0.577, 0.4147], ["Si", 0.9104, 0.3525, 0.5423], ["O", 0.0349, 0.0356, 0.482], ["N", 0.5446, 0.7193, 0.0763], ["O", 0.3219, 0.095, 0.2727], ["O", 0.0181, 0.614, 0.0345], ["Al", 0.5333, 0.8559, 0.1594], ["O", 0.9415, 0.0323, 0.9101], ["O", 0.0126, 0.1026, 0.1147], ["N", 0.6468, 0.4849, 0.3908], ["N", 0.0499, 0.3492, 0.1534], ["N", 0.8429, 0.4231, 0.0342], ["N", 0.1251, 0.4236, 0.373], ["N", 0.2265, 0.5702, 0.9554], ["N", 0.3705, 0.5175, 0.3697], ["O", 0.4898, 0.3355, 0.3078], ["Si", 0.8004, 0.8435, 0.1605], ["N", 0.3164, 0.9767, 0.7018], ["Si", 0.0534, 0.1503, 0.5765], ["N", 0.22, 0.7467, 0.1193], ["Al", 0.1782, 0.9908, 0.4103], ["Al", 0.436, 0.3497, 0.7995], ["O", 0.2509, 0.566, 0.5684], ["N", 0.6608, 0.5192, 0.1503], ["Al", 0.0324, 0.1202, 0.8401], ["O", 0.1871, 0.5247, 0.1867], ["N", 0.4306, 0.4999, 0.1376], ["O", 0.5697, 0.692, 0.4925], ["O", 0.319, 0.3725, 0.5538], ["N", 0.1154, 0.5862, 0.7662], ["Si", 0.6059, 0.3515, 0.3879], ["Al", 0.1946, 0.8569, 0.0098], ["Al", 0.0781, 0.786, 0.4404], ["O", 0.5413, 0.6593, 0.2883], ["Si", 0.0883, 0.5615, 0.9179], ["N", 0.6813, 0.8359, 0.9121], ["Al", 0.4871, 0.354, 0.0482], ["Al", 0.7503, 0.5436, 0.2714], ["Al", 0.5878, 0.6253, 0.6238], ["N", 0.811, 0.2885, 0.8476], ["N", 0.8942, 0.4699, 0.4736], ["N", 0.6828, 0.8624, 0.253], ["Si", 0.2871, 0.0287, 0.8356], ["Al", 0.3466, 0.8408, 0.7664], ["O", 0.6482, 0.8925, 0.4613], ["N", 0.014, 0.4432, 0.8872], ["Al", 0.2846, 0.2074, 0.9297], ["N", 0.2001, 0.1546, 0.5784], ["Si", 0.4065, 0.0006, 0.3335], ["Si", 0.6721, 0.9757, 0.3485], ["Si", 0.9133, 0.3539, 0.9316], ["N", 0.1549, 0.8645, 0.3352], ["Al", 0.5433, 0.1976, 0.6078], ["Si", 0.9589, 0.9948, 0.0394], ["O", 0.65, 0.1064, 0.5633], ["O", 0.0339, 0.6544, 0.3931], ["Si", 0.5436, 0.6021, 0.1591], ["Si", 0.7101, 0.4779, 0.0216], ["O", 0.5662, 0.9714, 0.0706], ["O", 0.569, 0.3215, 0.5205], ["N", 0.7699, 0.6656, 0.3841]]}, "structure_after_r2scan": {"lattice_angstrom": [[11.577, 0.281, 0.042], [0.281, 11.792, -0.192], [0.042, -0.192, 12.142]], "sites_fractional": [["O", 0.4102, 0.1553, 0.6026], ["Al", 0.5659, 0.1947, 0.2549], ["Al", 0.0499, 0.7466, 0.1095], ["Si", 0.0759, 0.2159, 0.0776], ["N", 0.3335, 0.9954, 0.4601], ["N", 0.4014, 0.0866, 0.9091], ["N", 0.9035, 0.5423, 0.2542], ["O", 0.3129, 0.2668, 0.762], ["Al", 0.3256, 0.1971, 0.1667], ["N", 0.803, 0.0415, 0.3889], ["Al", 0.1549, 0.6752, 0.6602], ["O", 0.8414, 0.961, 0.5875], ["N", 0.6248, 0.3645, 0.9835], ["Si", 0.3565, 0.4969, 0.6246], ["N", 0.3773, 0.4895, 0.758], ["N", 0.0641, 0.8742, 0.0311], ["O", 0.3023, 0.8761, 0.8903], ["Si", 0.25, 0.2759, 0.6426], ["Al", 0.9572, 0.4796, 0.1256], ["O", 0.7008, 0.7354, 0.6766], ["O", 0.9271, 0.7809, 0.2055], ["O", 0.9923, 0.25, 0.5086], ["Si", 0.659, 0.7173, 0.9911], ["O", 0.0045, 0.2355, 0.9563], ["O", 0.9375, 0.8412, 0.4172], ["Al", 0.652, 0.3862, 0.6268], ["N", 0.7787, 0.285, 0.5813], ["O", 0.6258, 0.9455, 0.7144], ["Al", 0.86, 0.2489, 0.715], ["Al", 0.7059, 0.9691, 0.9783], ["Al", 0.9045, 0.7005, 0.3283], ["Si", 0.6357, 0.8212, 0.7658], ["O", 0.4651, 0.5566, 0.5726], ["O", 0.5043, 0.757, 0.7409], ["Si", 0.6984, 0.2494, 0.9268], ["N", 0.4823, 0.2117, 0.1226], ["Al", 0.6368, 0.763, 0.3815], ["Al", 0.6903, 0.9666, 0.5894], ["N", 0.1841, 0.0977, 0.8531], ["Al", 0.27, 0.5856, 0.8196], ["O", 0.3898, 0.3293, 0.9414], ["N", 0.4094, 0.8904, 0.2514], ["Al", 0.24, 0.467, 0.4512], ["Al", 0.2747, 0.82, 0.2479], ["Si", 0.3244, 0.0516, 0.5911], ["O", 0.6788, 0.5294, 0.6193], ["O", 0.292, 0.343, 0.2297], ["Si", 0.8996, 0.9656, 0.4681], ["N", 0.8287, 0.9516, 0.0782], ["Al", 0.5148, 0.0978, 0.0062], ["O", 0.2801, 0.7083, 0.7369], ["O", 0.1091, 0.7808, 0.5797], ["O", 0.7657, 0.7349, 0.0776], ["Al", 0.9919, 0.5025, 0.3759], ["N", 0.22, 0.2029, 0.0615], ["Al", 0.7545, 0.5574, 0.4912], ["Si", 0.3906, 0.4377, 0.2641], ["Al", 0.2706, 0.5866, 0.0976], ["Al", 0.048, 0.4457, 0.7416], ["Al", 0.7444, 0.1767, 0.4596], ["N", 0.6613, 0.1196, 0.9431], ["Si", 0.1519, 0.3995, 0.234], ["O", 0.5594, 0.3095, 0.7208], ["O", 0.9232, 0.3889, 0.6838], ["N", 0.6871, 0.2504, 0.3396], ["O", 0.1398, 0.3615, 0.6603], ["N", 0.9785, 0.1459, 0.7027], ["O", 0.681, 0.5853, 0.9437], ["N", 0.55, 0.06, 0.3264], ["Al", 0.4959, 0.5871, 0.4216], ["Si", 0.9037, 0.3568, 0.5507], ["O", 0.037, 0.0303, 0.4891], ["N", 0.5375, 0.7241, 0.0788], ["O", 0.3231, 0.1097, 0.2784], ["O", 0.0115, 0.6126, 0.0371], ["Al", 0.5363, 0.8645, 0.1604], ["O", 0.9394, 0.0249, 0.9071], ["O", 0.0152, 0.0959, 0.1076], ["N", 0.6411, 0.4919, 0.396], ["N", 0.0492, 0.3423, 0.1534], ["N", 0.8461, 0.4238, 0.0357], ["N", 0.1248, 0.4148, 0.3705], ["N", 0.2237, 0.5752, 0.9568], ["N", 0.3612, 0.5209, 0.3737], ["O", 0.4923, 0.3412, 0.3043], ["Si", 0.8021, 0.8408, 0.1558], ["N", 0.3324, 0.9637, 0.7008], ["Si", 0.0512, 0.1479, 0.5838], ["N", 0.2283, 0.7425, 0.1236], ["Al", 0.182, 0.9805, 0.4246], ["Al", 0.4269, 0.3521, 0.8039], ["O", 0.2349, 0.5623, 0.574], ["N", 0.6603, 0.5256, 0.1545], ["Al", 0.0321, 0.1105, 0.8399], ["O", 0.1734, 0.523, 0.1833], ["N", 0.4243, 0.5051, 0.1411], ["O", 0.5545, 0.7076, 0.492], ["O", 0.3248, 0.3702, 0.5599], ["N", 0.1025, 0.5898, 0.7745], ["Si", 0.6048, 0.3579, 0.3907], ["Al", 0.2132, 0.8397, 0.0023], ["Al", 0.0799, 0.7759, 0.4427], ["O", 0.5296, 0.6653, 0.2914], ["Si", 0.0822, 0.5599, 0.9209], ["N", 0.6687, 0.827, 0.9011], ["Al", 0.4836, 0.3535, 0.0509], ["Al", 0.7448, 0.5433, 0.2798], ["Al", 0.5781, 0.6596, 0.6298], ["N", 0.8123, 0.2883, 0.8529], ["N", 0.8903, 0.4737, 0.4831], ["N", 0.6851, 0.8639, 0.2521], ["Si", 0.3034, 0.0159, 0.8366], ["Al", 0.3642, 0.8234, 0.752], ["O", 0.6455, 0.8998, 0.4587], ["N", 0.0203, 0.4358, 0.8881], ["Al", 0.2854, 0.2027, 0.9222], ["N", 0.1994, 0.1496, 0.5889], ["Si", 0.4086, 0.012, 0.3342], ["Si", 0.6757, 0.9789, 0.3492], ["Si", 0.9181, 0.3513, 0.933], ["N", 0.1658, 0.8528, 0.3486], ["Al", 0.5405, 0.2071, 0.6049], ["Si", 0.9641, 0.9875, 0.0321], ["O", 0.6481, 0.1104, 0.5589], ["O", 0.0341, 0.6465, 0.3937], ["Si", 0.5373, 0.6097, 0.1628], ["Si", 0.7081, 0.477, 0.0273], ["O", 0.5727, 0.9704, 0.0675], ["O", 0.5597, 0.3287, 0.5183], ["N", 0.7651, 0.6692, 0.3861]]}, "run_times": ["r²SCAN and HSE06 on the channel's crystal in our DFT code (8 atoms): 26 s on 16 vCPUs (Intel Xeon).", "melt, quench and vibrations of the glass with PET-MAD, 6 runs (130 atoms): 3,363 to 4,250 s each on 4 vCPUs (AMD EPYC).", "r²SCAN relaxation of the glass in our DFT code, 6 runs (130 atoms): 141 to 482 s each on 16 vCPUs (AMD EPYC, Intel Xeon).", "levels of the glass in our DFT code, once with HSE06 and twice with dielectric-dependent PBE0, 6 runs (130 atoms): 267 to 592 s each on 16 vCPUs (Intel Xeon).", "melt and quench of the insulator on the channel with PET-MAD, 10 runs (247 atoms): 721 to 1,587 s each on 16 vCPUs (AMD EPYC, Intel Xeon).", "r²SCAN relaxation of the stack in our DFT code, 10 runs (247 atoms): 88 to 281 s each on 16 vCPUs (AMD EPYC, Intel Xeon)."]}